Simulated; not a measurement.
{"formula": "Nb2MoCr", "space_group": "P4/mmm", "property": "magnetic ground state among collinear orders", "method": {"name": "r²SCAN", "program": "dft", "known_error": "On metals of V to Ni other than oxides and halides in our tests, it told rightly whether a magnet has a net moment or is an antiferromagnet in 82 of 96, made strong magnets' net moments 14% too large on average, and gave moments to 13 of 22 that have no magnetic order. Its competing phases and elements may have used any of our builds. Put on one zero, their energies agreed within 0.13 meV per atom in nine of ten, but about one magnetic run in fifty ended in another state."}, "notes": ["The moments are spins alone, and a site's is that within a sphere whose radius is about 0.4 of its atom's shortest bond.", "r²SCAN puts the magnetic metals Cr, Fe and Co too low in energy beside many of their compounds, so one that has been made can seem unstable, most of all where that element is among its competing phases.", "Plain r²SCAN's moments in the antiferromagnetic metals that we tested were about right where the measured ones are large, but 1 to 2 μB too high where those are about 2 μB or less. Plain r²SCAN also gives moments, small or large, to many metals that have no magnetic order."], "caution": "Some of these results are doubtful; see the notes after them.", "structure": {"cell": {"a": 3.164, "c": 6.355}, "sites": [["Nb", "2g", 0, 0, 0.2537], ["Mo", "1c", 0.5, 0.5, 0], ["Cr", "1d", 0.5, 0.5, 0.5]], "relaxed_in": "r²SCAN", "starting_structure": "a calculated one from the Alexandria database"}, "values": {"magnetic_order": "antiferromagnetic", "kind_of_order_is_decided_in_this_method": true, "net_moment_μB_per_formula_unit": 0.0, "site_moments_μB": {"Nb": [0.3, -0.3], "Cr": [1.42, -1.42]}, "list_of_orders": [{"order": "the ground state's order (spins opposed in none of the Cr–Cr pairs at 3.16 Å, all at 6.29 Å and none at 6.32 Å)", "energy_meV_per_magnetic_atom": -15.1}, {"order": "parallel spins (0.2 μB on Cr)", "energy_meV_per_magnetic_atom": 0}, {"order": "spins opposed in half of the Cr–Cr pairs at 3.16 Å, none at 6.29 Å and none at 6.32 Å (0.6 μB on Cr)", "energy_meV_per_magnetic_atom": 0.4}, {"order": "no moments", "energy_meV_per_magnetic_atom": 0.4}]}, "ground_state": {"method": "r²SCAN", "program": "dft", "energy_above_hull_meV_per_atom": 114}, "notes_on_the_results": {"notes": ["By their coarse meshes of k-points, the list's energies can be several meV off.", "Spins are parallel out to 6.33 Å, and opposed in all of the Cr–Cr pairs at 6.36 Å and in none at 7.08 Å. The spins form alternating (001) layers, 6.4 Å apart.", "This is the lowest state found from 13 collinear starts. The list's distances and energies, per Cr, are from rougher runs with fewer k-points, on the structure relaxed from parallel spins. With the two compared states relaxed and with the full k-points, this state lies 29 meV per Cr below parallel spins."]}}